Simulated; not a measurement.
{"formula": "Bi4Si3O12", "space_group": "I-43d", "property": "refractive index and optical absorption", "method": {"name": "r²SCAN with spin–orbit coupling, by independent particles, with the shift that would give HSE06's gap without the coupling, and without excitons, local fields or phonons", "program": "dft", "known_error": "In our tests it missed 15 measured gaps of compounds of Tl, Pb or Bi by 0.4 eV on average, mostly too low, and eight refractive indices were 4% too high."}, "notes": ["Each transition is smeared by 0.1 eV, which limits how well an onset is placed.", "The remaining notes are on the crystal's structure and ground state.", "With spin–orbit coupling a gap in r²SCAN is usually too narrow, so it needn't be nearer the real one than the gap without."], "caution": "The crystal's structure or ground state is in some doubt; see the notes after the results.", "values": {"refractive_index_at_long_wavelengths": 1.99, "electronic_permittivity": 3.98, "refractive_index_at_589_nm": 2.05, "abbe_number": 27, "onset_of_direct_absorption_at_1_per_μm_eV": 4.79, "onset_above_band_gap_eV": 0.07, "onset_of_direct_absorption_at_10_per_μm_eV": 4.97, "direct_absorption_at_589_nm_per_μm": 0, "efficiency_of_an_ideal_solar_cell_0.5_μm_thick_by_direct_absorption_percent": 0.0}, "measured": ["The measured optical gap is 4.35 eV, at an unstated temperature, from the absorption edge in transmission, on a single crystal, taken here to be of the form with space group I-43d (Xiao et al., Acta Physica Polonica A, 2015).", "The measured refractive index is 2.05, for visible light (assessed by Fleischer et al., U.S. Geological Survey Bulletin 1627, 1984).", "A measured optical gap includes the effect of vibrations, which usually narrow it, by as much as 1 eV in the widest gaps. The exciton's binding lowers it too, and only some calculations include that. It can lie above a calculated one where the gap is indirect or forbidden, or where it is read from a Tauc plot, which depends on the kind of transition that is assumed.", "An index that is measured with visible or near-infrared light lies above its long-wavelength limit, and the more so the nearer the light is to the gap.", "Measured: refractive index 2.05 (eulytine, at 589 nm)."], "structure": {"cell": {"a": 10.311}, "sites": [["Bi", "16c", 0.0839, 0.0839, 0.0839], ["Si", "12a", 0.375, 0, 0.25], ["O", "48e", 0.038, 0.1179, 0.6903]], "relaxed_in": "r²SCAN", "starting_structure": "a measured one from the Crystallography Open Database"}, "ground_state": {"method": "r²SCAN", "program": "dft", "energy_above_hull_meV_per_atom": 0, "magnetic_order": "none"}, "notes_on_the_results": {"notes": ["Every transition is moved up by 0.76 eV, which without the coupling would make the least direct gap 5.40 eV, as in HSE06. The coupling narrows r²SCAN's least direct gap by 0.61 eV, to 4.02 eV, which the shift makes 4.79 eV. It narrows r²SCAN's band gap by 0.61 eV, and the same change turns the 5.33 eV in HSE06 into 4.72 eV.", "Up to 12 eV, the mean ε₂, smoothed, has peaks of 5.0 at 5.7 eV and 5.5 at 8.0 eV.", "Without the coupling, by the same functional and shift, absorption would reach 1 per μm at 5.40 eV, which is 0.07 eV above its band gap of 5.33 eV; the index at 589 nm would be 2.00; the Abbe number would be 33.1; a film's efficiency would be 0.0%.", "The remaining notes are on the crystal's structure and ground state.", "The ground state's band edges weren't searched for again with spin–orbit coupling, so its gap with that may be too wide.", "Without spin–orbit coupling, a wide gap in r²SCAN of an oxide of Bi is typically within about 10% of the measured edge of absorption."]}, "run_times": {"this_property": ["HSE06 single point with band energies (38 atoms, 3×3×3 k-mesh, bands at 3 k-points): 2.5 min on 16 vCPUs (AMD EPYC).", "r²SCAN+SOC single point with band energies (38 atoms, 3×3×3 k-mesh, with a search for the band edges): 11 min on 16 vCPUs (AMD EPYC).", "r²SCAN+SOC single point with independent-particle optics (38 atoms, 32 k-points, 864-point k-mesh for the optics, 232 empty bands): 99 min on 16 vCPUs (AMD EPYC).", "r²SCAN single point with independent-particle optics (38 atoms, 32 k-points, 864-point k-mesh for the optics, 116 empty bands): 5.0 min on 16 vCPUs (AMD EPYC).", "r²SCAN single point with independent-particle optics (38 atoms, 32 k-points, 116 empty bands): 8.9 min on 4 vCPUs (AMD EPYC).", "Together these used 32 vCPU-hours."]}}